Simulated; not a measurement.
{"formula": "CaLa2Ta2N6", "space_group": "I4/mmm", "property": "effective masses", "method": {"name": "r²SCAN without spin–orbit coupling or phonons, as the bare bands' conductivity masses, averaged over each edge's carriers at 300 K", "program": "The DFT code and BoltzTraP2 26.3.1"}, "notes": ["A carrier's mass is the harmonic mean over directions.", "The distance to the next band is the least at one k-point, among the states within 0.1 eV of the edge.", "Values are capped at 50 mₑ. A heavier mass is only rough, and the interpolation's noise can make it far too light.", "Coordinates of k are in the reciprocal axes of the conventional cell."], "caution": "Some of these results are doubtful; see the notes after them.", "values": {"electron_mass_mₑ": 0.22, "electron_masses_by_direction_mₑ": {"in the ab plane": 0.15, "along c": "over 50"}, "electron_density_of_states_mass_mₑ": 0.59, "effective_density_of_conduction_states_at_300_K_per_cm3": 1.1e+19, "conduction_bottom_at": "Γ", "distance_to_the_next_conduction_band_eV": 0.09, "hole_mass_mₑ": 0.82, "hole_masses_by_direction_mₑ": {"in the ab plane": 0.55, "along c": "over 50"}, "hole_density_of_states_mass_mₑ": 1.8, "effective_density_of_valence_states_at_300_K_per_cm3": 5.9e+19, "valence_top_at": "zone-boundary point k = (0.5, 0.5, 0.5)", "distance_to_the_next_valence_band_eV": 0.19}, "structure": {"cell": {"a": 4.051, "c": 19.847}, "sites": [["Ca", "2a", 0, 0, 0], ["La", "4e", 0, 0, 0.1781], ["Ta", "4e", 0, 0, 0.4007], ["N", "4e", 0, 0, 0.3041], ["N", "8g", 0, 0.5, 0.0839]], "relaxed_in": "r²SCAN", "starting_structure": "a calculated one, made by putting other elements into a structure from the Materials Project or the Crystallography Open Database and relaxing it with the learned potential PET-OMat"}, "ground_state": {"method": "r²SCAN", "program": "dft", "energy_above_hull_meV_per_atom": 14, "magnetic_order": "none"}, "notes_on_the_results": {"notes": ["Electrons, whose edge lies at Γ: 0.15 mₑ in the ab plane and 65 along c, with a harmonic mean of 0.22. Their density-of-states mass, with all bands and valleys, is 0.59 mₑ. At the edge's own wavevector, the next band lies 0.13 eV higher. Among the states within 0.1 eV of the edge, that vertical distance falls to about 0.09 eV.", "Holes, whose edge lies at the zone-boundary point k = (0.5, 0.5, 0.5): 0.55 mₑ in the ab plane and 28000 along c, with a harmonic mean of 0.82. Their density-of-states mass, with all bands and valleys, is 1.77 mₑ. At the edge's own wavevector, the next band lies 0.22 eV lower. Among the states within 0.1 eV of the edge, that vertical distance falls to about 0.19 eV.", "The gap of these bands, 0.29 eV, is well under HSE06's with spin–orbit coupling, 0.78, so a light band's mass is probably too light.", "The remaining notes are on the crystal's structure and ground state.", "In r²SCAN, a gap as narrow as this crystal's is often half the real one, or less."], "on_the_method": {"known_error": "These bands' gap is far from HSE06's, which our tests don't cover, and a light band's mass can then be off by a factor of two or more."}}, "run_times": {"this_property": ["r²SCAN single point with band energies, 3 runs (11 atoms, 128 k-points): from 6 s (bands at 1 k-point) to 14 s (bands at 86 k-points) on 4 vCPUs (AMD EPYC), summing to 33 s.", "r²SCAN single point with band energies, 4 runs (11 atoms, 128 k-points): from 9 s (bands at 143 k-points) to 11 s (bands at 320 k-points) on 16 vCPUs (AMD EPYC), summing to 40 s.", "BoltzTraP2, band interpolation and Boltzmann transport (11 atoms, 4 bands, 377 irreducible k-points): 25 s on 4 vCPUs (AMD EPYC).", "Together these used 15 vCPU-minutes."]}}